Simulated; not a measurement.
{"formula": "MoTe2", "space_group": "Cmce", "property": "effective masses", "method": {"name": "r²SCAN+rVV10 without spin–orbit coupling or phonons, as the bare bands' conductivity masses, averaged over each edge's carriers at 300 K", "program": "The DFT code and BoltzTraP2 26.3.1", "known_error": "In our tests against HSE06 with spin–orbit coupling, r²SCAN's mean masses were 8% off for the electrons of 12 semiconductors and 13% off for the holes of nine, which were mostly too light."}, "notes": ["The layers lie in the ab plane.", "A carrier's mass is the harmonic mean over directions.", "The distance to the next band is the least at one k-point, among the states within 0.1 eV of the edge.", "Spin–orbit coupling on its heavy atoms can change the masses markedly.", "Coordinates of k are in the reciprocal axes of the conventional cell.", "The remaining notes are on the crystal's structure and ground state.", "Without spin–orbit coupling, a narrow gap in r²SCAN+rVV10 of a compound of Sb, Te, Hg or Tl can be too wide as well as too narrow."], "caution": "Some of these results are doubtful; see the notes after them.", "values": {"electron_mass_mₑ": 0.68, "electron_masses_by_direction_mₑ": {"along b": 0.62, "along c": 0.69, "along a": 0.73}, "electron_mass_within_layers_mₑ": 0.67, "electron_density_of_states_mass_mₑ": 2.1, "effective_density_of_conduction_states_at_300_K_per_cm3": 7.9e+19, "conduction_bottom_at": "near k = (0.2, 0.6, 0)", "distance_to_the_next_conduction_band_eV": 0.0, "hole_mass_mₑ": 1.5, "hole_masses_by_direction_mₑ": {"along a": 1.3, "along b": 1.4, "along c": 1.8}, "hole_mass_within_layers_mₑ": 1.3, "hole_density_of_states_mass_mₑ": 1.6, "effective_density_of_valence_states_at_300_K_per_cm3": 5.2e+19, "valence_top_at": "Γ", "distance_to_the_next_valence_band_eV": 0.0}, "structure": {"cell": {"a": 3.551, "b": 6.132, "c": 28.989}, "sites": [["Mo", "8f", 0, 0.001, 0.125], ["Te", "8f", 0, 0.1674, 0.3132], ["Te", "8f", 0, 0.1673, 0.4368]], "relaxed_in": "r²SCAN+rVV10", "starting_structure": "a calculated one from the Open Quantum Materials Database"}, "ground_state": {"method": "r²SCAN+rVV10", "program": "dft", "energy_above_hull_meV_per_atom": 12, "magnetic_order": "none"}, "notes_on_the_results": {"notes": ["With spin–orbit coupling the valence top is at a point near k = (0.67, 0, 0.5), so the holes' masses may differ from these.", "The remaining notes are on the crystal's structure and ground state.", "The crystal's relaxation began in space group C222_1 with 12 atoms in the primitive cell, and ended within 0.03 Å of the higher symmetry of space group Cmce.", "The crystal lies 12 meV per atom above another structure of this formula, a measured one (COD 9009147) in space group P6_3/mmc."]}, "run_times": {"this_property": ["r²SCAN+rVV10 single point with band energies, 6 runs (12 atoms, 49 k-points): from 18 s (bands at 58 k-points) to 72 s (bands at 320 k-points) on 16 vCPUs (AMD EPYC), summing to 4.2 min.", "BoltzTraP2, band interpolation and Boltzmann transport (12 atoms, 8 bands, 802 irreducible k-points): 24 s on 4 vCPUs (AMD EPYC).", "Together these used 68 vCPU-minutes."]}}